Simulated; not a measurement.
{"formula": "VAu2", "space_group": "Immm", "property": "a structure, formation energy and energy above competing phases from up to four learned potentials", "method": {"name": "a look by learned potentials, starting from the crystal as relaxed in r²SCAN", "program": "UPET 0.3.1; MACE 0.3.16; ASE 3.30", "run_in": "the learned potential PET-OMATPES", "as_run": ["Learned potentials relaxed the crystal again, with its symmetry kept, so the structure and all values here come from their relaxations and not from DFT's. They give no moments and no gap. This is PET-OMATPES's structure."], "in_general": "Up to four learned potentials, and not DFT, relax the crystal, its elements and its likeliest competing phases: PET-MAD 1.6 and PET-OMATPES, which learned r²SCAN, and PET-OMat and MACE-MPA-0, which learned PBE. The first that suits it gives the values. None has dispersion or tells magnetic orders apart. For nine in ten dense, nonmagnetic crystals, volume was within 1% of r²SCAN's, and energy above competing phases within 25 meV per atom. ASE relaxes each structure, and our own scripts compare their energies. A gas is taken as a solid, with a fixed correction to r²SCAN's gas in the potentials that learned that functional.", "caveats": ["It is sometimes given in Amm2, a subgroup of this structure's Cmcm."]}, "notes": ["potential | learned from | space group | volume (Å³ per atom) | formation energy (eV per atom) | height above the lowest mixture (meV per atom) | height above the formula's lowest other listed structure (meV per atom)", "Fixed settings of the potentials' relaxations of a crystal and its competing phases, unless a run says otherwise: BFGS moves the atoms and the cell together, in steps of up to 0.15 Å, until the forces are under 0.003 eV/Å or ten energies in a row lie within 0.04 meV per atom. It stops after 300 steps, or fewer in a cell of over 20 atoms, and has then settled only if its energy moved by under 2 meV per atom in the last fifth of those steps."], "values": {"volume_in_a_learned_potential_at_its_own_relaxed_structure_in_Å³_per_atom": 17.4, "formation_energy_in_a_learned_potential_at_its_own_relaxed_structures_in_eV_per_atom": -0.072, "energy_above_competing_phases_in_a_learned_potential_at_its_own_relaxed_structures_in_meV_per_atom": 18}, "structure": {"cell": {"a": 3.276, "b": 3.567, "c": 8.57}, "sites": [["V", "2a", 0, 0, 0], ["Au", "4i", 0, 0, 0.3368]], "relaxed_in": "r²SCAN", "starting_structure": "a measured one from the Crystallography Open Database"}, "notes_on_the_results": {"notes": ["Learned potentials relaxed the crystal again, with its symmetry kept, so the structure and all values here come from their relaxations and not from DFT's. They give no moments and no gap. This is PET-OMATPES's structure.", "Relaxed VAu₂: space group I4/mmm, 3 atoms in the primitive cell, 17.40 Å³ per atom, 14.15 g/cm³", "{\"group\": \"I4/mmm\", \"cell\": {\"a\": 3.428, \"c\": 8.887}, \"sites\": [[\"V\", \"2a\", 0, 0, 0], [\"Au\", \"4e\", 0, 0, 0.3396]]}", "The crystal began in space group Immm with 3 atoms in the primitive cell, and ended within 0.03 Å of this higher symmetry.", "Neighbours: V has 10 Au (8 at 2.81 and 2 at 3.02 Å). Au has 5 V (4 at 2.81 and 1 at 3.02 Å) and 5 Au (1 at 2.85 and 4 at 2.90 Å). The shortest V–V distance is 3.43 Å.", "PET-OMATPES | r²SCAN | I4/mmm | 17.40 | −0.072 | 13 | 18", "PET-OMat | PBE | I4/mmm | 16.75 | −0.021 | 25 | 0", "MACE-MPA-0 | PBE | I4/mmm | 16.74 | 0.020 | 56 | 1", "Each potential's energies are on its own scale. It relaxed the elements too, and the listed phases that were likeliest to compete: 5 compounds of other formulas and one other structure of this formula. In PET-OMATPES the energy above these competing phases is 18 meV per atom, which is the height above the lowest other listed structure.", "PET-MAD is left out, since it learned from calculations without spin. Given the above, the following numbers count as no result, and can be far off. PET-MAD gave a volume of 15.89 Å³ per atom, a formation energy of 0.046 eV per atom, a height of 93 meV per atom above the lowest mixture and a height of 18 meV per atom above the formula's lowest other listed structure.", "In PET-OMATPES, the lowest mixture is 85% V₂Au₅ (structure by analogy, space group C2/m) and 15% V₃Au₂ (structure by analogy, space group I4/mmm), by atoms. In PET-OMat, MACE-MPA-0 and PET-MAD, it is 56% V₃Au₂ (structure by analogy, space group I4/mmm) and 44% elemental Au (space group Fm-3m), by atoms. In PET-OMATPES, MACE-MPA-0 and PET-MAD, the formula's lowest other listed structure is VAu₂ (from the Materials Project, space group Cmcm). In PET-OMat, it is VAu₂ (from the Materials Project, space group I4/mmm, relaxed from Cmcm).", "Relaxing the crystal took 17 steps in PET-OMATPES (from PET-OMat's result), 24 steps in PET-OMat and 18 steps in MACE-MPA-0."]}, "run_times": {"this_calculation": ["The learned potentials MACE-MPA-0, PET-MAD, PET-OMat and PET-OMATPES, relaxation in each, 11 runs: from 17 s to 30 s (both of those: 12 atoms) on 4 vCPUs, summing to 4.3 min."]}}